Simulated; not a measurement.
{"formula": "CsK2Bi", "space_group": "Fm-3m", "property": "refractive index and optical absorption", "method": {"name": "r²SCAN+rVV10 by independent particles, moved to HSE06's gap, without excitons, local fields, phonons or spin–orbit coupling", "program": "dft", "known_error": "In our test on PbTe, whose gap spin–orbit coupling nearly closes, this method falsely made it a solar cell of 28% efficiency."}, "notes": ["The onsets share the error of HSE06's gap. In our tests on 56 compounds of Tl, Pb or Bi, HSE06 without spin–orbit coupling missed the measured gap by 0.5 eV on average, and was usually too wide.", "The remaining notes are on the crystal's structure and ground state.", "The ground state's two gaps alone don't show whether spin–orbit coupling has inverted the bands.", "Without spin–orbit coupling, the gap in r²SCAN+rVV10 of a compound of Pb, Bi or Po can be far wider than the real one, as it is in PbTe and Bi₂Te₃.", "With spin–orbit coupling a gap in r²SCAN+rVV10 is usually too narrow, unless the bands are inverted, so it needn't be nearer the real one than the gap without."], "caution": "Some of these results are doubtful; see the notes after them.", "values": {"refractive_index_at_long_wavelengths": 2.76, "electronic_permittivity": 7.61, "refractive_index_at_589_nm": 3.4, "abbe_number": null, "onset_of_direct_absorption_at_1_per_μm_eV": 1.11, "onset_above_band_gap_eV": 0.04, "onset_of_direct_absorption_at_10_per_μm_eV": 1.8, "direct_absorption_at_589_nm_per_μm": 19, "efficiency_of_an_ideal_solar_cell_0.5_μm_thick_by_direct_absorption_percent": 30.4}, "structure": {"cell": {"a": 8.688}, "sites": [["Cs", "4a", 0, 0, 0], ["K", "8c", 0.25, 0.25, 0.25], ["Bi", "4b", 0.5, 0.5, 0.5]], "relaxed_in": "r²SCAN+rVV10", "starting_structure": "a calculated one from the Open Quantum Materials Database"}, "ground_state": {"method": "r²SCAN+rVV10", "program": "dft", "energy_above_hull_meV_per_atom": 0, "magnetic_order": "none"}, "notes_on_the_results": {"notes": ["Spin–orbit coupling takes much of HSE06's gap, so this spectrum, which lacks it, may be far from the real one.", "The least direct gap is 1.07 eV, as in HSE06. That is also its band gap.", "The transition across r²SCAN+rVV10's least direct gap, at Γ, is allowed: its Kane energy 2|p|²/m is 7.06 eV, as a mean over polarisations. That is summed over the 3 transitions within about 0.03 eV of the lowest.", "Up to 8 eV, the mean ε₂, smoothed by 0.1 eV, has peaks of 12 at 2.8 eV and 3.0 at 5.9 eV.", "Light of 589 nm lies above the direct gap, so the index there is the real part of a complex one, which we haven't tested and which can change fast with the wavelength. The index doesn't rise from 656 nm to 486, where it is 3.45 and 3.40, so it has no Abbe number.", "Sunlight (AM1.5G) offers 45.0 mA/cm² above the band gap of 1.07 eV, of which a film 500 nm thick on a mirror, with no reflection at its front, absorbs 42.8. With only the radiative loss of a perfect absorber with that gap, a film's efficiency would be 30.4%.", "Spin–orbit coupling, which is left out, narrows the least direct gap by 0.50 eV, and may move the onsets by as much. A solar cell's efficiency could be far from this one.", "Spin–orbit coupling may invert these bands, which would make this spectrum's edge false."]}, "run_times": {"this_property": ["HSE06 single point with band energies (4 atoms, 5×5×5 k-mesh, bands at 3 k-points): 11 s on 16 vCPUs (AMD EPYC).", "r²SCAN+rVV10 single point with independent-particle optics (4 atoms, 5×5×5 k-mesh, 49 bands, k·p interpolation between the k-points): 12 s on 4 vCPUs (AMD EPYC).", "r²SCAN+rVV10 single point with independent-particle optics (4 atoms, 5×5×5 k-mesh, 1 k-point for the optics, 8 empty bands): 8 s on 4 vCPUs (AMD EPYC).", "Together these used 4.3 vCPU-minutes."]}}